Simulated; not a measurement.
{"formula": "Sr3Pd3Zn8", "space_group": "Immm", "property": "orbital make-up of the electronic states", "method": {"name": "r²SCAN, with Löwdin's projections of the states", "program": "our DFT code", "known_error": "In our tests on 61 crystals, our DFT code and VASP agreed within 0.05 eV on a centre and 1 point on a share nine times in ten, but another choice of orbitals often changes a share by 10 to 60% of itself, and typically moves a centre by 0.1 eV, or by 0.3 for an early metal's d and 0.7 for a metal's p."}, "notes": ["Our DFT code projects the states on free atoms' orbitals, made orthogonal by Löwdin's method, and our own script averages over energy, so counts and shares are approximate.", "A shell's centre is the mean energy of the middle 80% of its filled states, over all its element's atoms, and its marks are the means around their 10% and 90% points. Its count includes its share of the bonds, so a formally empty shell has one too.", "In our tests against measurement (in arXiv:1505.05245 and arXiv:2007.11150), r²SCAN put the d states of Zn and Cd 1.6 to 3.2 eV too high.", "Energies are from the Fermi level, and states are counted down to −12 eV, or −17 for Zn 3d. A shell may have gaps between its marks, so its centre is a mean and needn't be a level. Weight in a distant band can pull a mark far out, and the centre too.", "Densities of states are of both spins, and are converged to about 5%, except beside narrow peaks and in dips. Those at the Fermi level are averaged over about 0.1 eV, so beside a steep edge they take in its tail.", "The empty d shell of Sr is projected on for the shares, and not for the counts.", "The d shell of Sr is wide enough to take in part of the neighbours' states, so its weight at the Fermi level can be too high."], "caution": "Some of these results are doubtful; see the notes after them.", "values": {"filled_shells": {"Pd 4d": {"electrons_per_atom": 9.6, "centre_eV": -3.03, "lower_mark_eV": -4.4, "upper_mark_eV": -2.0}, "Zn 3d": {"electrons_per_atom": 10.0, "centre_eV": -7.42, "lower_mark_eV": -7.8, "upper_mark_eV": -7.0}}, "states_at_the_fermi_level_per_eV_per_atom": 0.4, "mean_states_per_eV_per_atom_in_ranges_from_the_fermi_level": {"−1.5 to 0 eV": 0.38, "−0.3 to 0 eV": 0.42, "0 to 0.3 eV": 0.41, "0 to 1.5 eV": 0.43}, "shares_at_the_fermi_level_percent": {"Sr 4d": 29, "Pd 4d": 8, "Zn 3d": 1, "the rest": 62}, "states_at_the_fermi_level_per_eV_per_atom_of_its_element": {"Sr 4d": 0.54, "Pd 4d": 0.15, "Zn 3d": 0.006}}, "structure": {"cell": {"a": 4.372, "b": 9.899, "c": 12.858}, "sites": [["Sr", "2a", 0, 0, 0], ["Sr", "4i", 0, 0, 0.3248], ["Pd", "2d", 0.5, 0, 0.5], ["Pd", "4h", 0, 0.2294, 0.5], ["Zn", "8l", 0, 0.2802, 0.1137], ["Zn", "8l", 0, 0.3415, 0.3181]], "relaxed_in": "r²SCAN", "starting_structure": "a calculated one from the Alexandria database"}, "ground_state": {"method": "r²SCAN", "program": "our DFT code", "energy_above_hull_meV_per_atom": 50, "magnetic_order": "none"}, "notes_on_the_results": {"notes": ["Within 1.5 eV of the Fermi level the density of states, per eV and atom and averaged over about 0.1 eV, is highest (0.53) at +0.90 eV. Within 1.5 eV of the Fermi level it is lowest (0.33) at −0.75 eV.", "The rest of the states lies in shells that aren't named, such as most elements' outer s, or in no orbital, as between the atoms. At the Fermi level it is so large that the named shells are a poor description. Most metals' empty p shells aren't projected on, so their neighbours' counts and shares take in part of that weight."]}, "run_times": {"this_property": ["Our DFT code, r²SCAN single point with density of states, 2 runs (14 atoms, 9×9×9 k-mesh, 17×17×17 k-mesh for the density of states): 3.1 to 3.8 min each on 16 vCPUs (Intel Xeon).", "Of these, the runs added for the analysis of the shells (methods run: r²SCAN) used 61 vCPU-minutes.", "Of these, the runs added for the analysis of the Fermi level (methods run: r²SCAN) used 50 vCPU-minutes.", "A calculation may also rest on runs that weren't added for it."]}}